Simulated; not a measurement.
{"series": "F on the dangling bonds in a stack of Al₂O₃ on Al₀.₂₅Ga₀.₇₅N(0001)", "what_changes": "the site", "about": "These values are gathered from the members' own records, and the series may have further members that aren't given here. A pair of members is compared in the methods that have both. The methods disagree on it if two put it in opposite orders, each by more than any stated margin, and it's otherwise too close to tell if one is within that margin. Signs are counted likewise. A percentage is null where the mean size is within the margin. Agreement between methods doesn't show that they're right.", "quantities": [{"quantity": "the binding energy against the free atoms or radicals, in eV, with the Fermi level at mid-gap in Al₀.₂₅Ga₀.₇₅N", "methods_and_checks": ["Plane-wave PAW DFT, with waves that fade out about a cutoff of 510 eV and end at 561, the one k-point (¼, ¼, ¼) and 0.01 eV of Gaussian smearing. The meta-GGA r²SCAN and the screened hybrid HSE06 each relaxed all the atoms, at a fixed lattice. The learned potential PET-MAD proposed the forms. Each defect is in its lowest held charge, and a group such as OH is whole unless a note says otherwise. A layer's band edges are calculated apart, in the same functional on a k-mesh, and lined up by the potential at its inner atoms. They are the bulk material's, and lack a thin layer's confinement, though a monolayer's are those of the lone sheet. A crystal's have r²SCAN's shift from spin–orbit coupling, which nothing else has, and a glass's lie in the tails of its bands. Against 10 measured activation energies of H₂'s reaction with dangling bonds and of the H's loss, with zero-point terms, HSE06 was 0.35 eV off on average (16% of their size). That missed our marks, but beat predicting no change between like cases. The others' mean misses were: HISS 0.36 eV (17%), r²SCAN 0.39 eV (18%). At the Si and Ge of a channel, its barriers counted from H₂ in the gas were on average 0.33 eV too low (21%), and its energies to free an H atom 0.48 eV too high (18%). Some of the measured barriers count from H₂ dissolved in the oxide, which could move that first error by 0.1 eV (6%) either way. Those are all in Si, SiGe, SiC or SiO₂, and no other material's, passivant's or step's energy was checked. r²SCAN's anharmonic X–H stretches were on average 2.6% from 12 measured ones, some of them on free surfaces. That failed our check, as it did no better between like cases than predicting no change. Against 10 measured levels of dangling bonds at Si and SiC under SiO₂, HSE06 was 0.58 eV off on average (28% of the gap). That failed our check, as it did no better between like cases than predicting no change. On Si its +1/0 levels were on average 0.31 eV too low (28%), and its 0/−1 levels 0.13 eV too high (12%). On SiC those of a C adatom over a second-layer C, which may not be the measured centre, were 2.01 eV too high (62%). On the hollow site, which was tried afterwards, its +1/0 level was 0.43 eV too low (13%), and its 0/−1 level 0.92 eV too high (28%). Against 46 measured levels of main-group defects in bulk crystals, placed in the middle of such stacks' channels, HSE06 gave a value for 43, and was 0.13 eV off on average (7% of the gap). That missed our marks, but beat predicting no change between like cases. Against 24 measured levels of transition metals placed likewise, HSE06 was 0.18 eV off on average (13% of the gap). That passed our check. Against 9 measured levels in insulators, which are less surely assigned, HSE06 gave a value for 7, and was 0.54 eV off on average (8% of the insulator's calculated gap), mostly too low. That missed our marks, but beat predicting no change between like cases. Against 36 measured valence offsets at insulators, HSE06 was 0.73 eV off on average (36% of their size), mostly too low. That missed our marks, but beat predicting no change between like cases. HSE06's isotropic hyperfine couplings were a median of 22% from 9 measured ones. That missed our marks, but beat predicting no change between like cases. For Al₂O₃ on Al₀.₂₅Ga₀.₇₅N(0001), the HSE06 barrier for holes from Al₀.₂₅Ga₀.₇₅N into amorphous Al₂O₃, at its (0001) face, is 0.77 eV (77%) under the median of 2 laboratories' measurements. For Al₂O₃ on Al₀.₂₅Ga₀.₇₅N(0001), the HSE06 barrier for electrons from Al₀.₂₅Ga₀.₇₅N into amorphous Al₂O₃, at its (0001) face, is 0.64 eV (30%) under one laboratory's measurement. On Al₂O₃ on Al₀.₂₅Ga₀.₇₅N(0001): The disorder of so small a cell leaves a built-in field of about 0.6 V/nm in the film, in HSE06, which shifts its levels with depth. The Al₂O₃ has partly ordered, following the crystal, with its O in five planes, so it is no true glass, though its band edges are taken as the glass's."], "members": [{"member": "a dangling bond on Ga, backed by three N, at H159, 0.8 Å into the Al₀.₂₅Ga₀.₇₅N from interface 1, the Ga face, (0001), of Al₀.₂₅Ga₀.₇₅N under Al₂O₃", "note": "At mid-gap HSE06 has the charge +1 when bare, and 0 with the passivant. The stack was built round an H atom at this site, so a larger passivant may have less room than one that was there as the insulator grew. In HSE06 the passivant isn't only a cap, as it also bonds to other atoms: in charge 0, Al199. Such a charge's energies aren't those of one bond.", "HSE06": 4.32, "HISS": 4.49, "r²SCAN": 4.8}, {"member": "a dangling bond on N, backed by three Al, at H168, 1.3 Å into the Al₀.₂₅Ga₀.₇₅N from interface 2, the N face, (000-1), of Al₀.₂₅Ga₀.₇₅N under Al₂O₃", "note": "At mid-gap HSE06 has the charge −1 when bare, and −1 with the passivant. The stack was built round an H atom at this site, so a larger passivant may have less room than one that was there as the insulator grew. In HSE06's charge −1 the passivant has left the defect's own atoms, and bonds to Al24, Al179 and Al259. In HSE06's charge −2 the passivant has left the defect's own atoms, and bonds to Al24, Al179 and Al259. With the passivant: In HSE06's charge −1 and −2 every held start rebonded, so that the defect left the site at which it was made, or spread into the glass. A level to a charge that stayed includes that rearrangement, which needn't be undone when the carrier returns.", "HSE06": 2.35, "HISS": 2.54, "r²SCAN": 2.69}, {"member": "a dangling bond on N, backed by three Ga, at H166, 1.2 Å into the Al₀.₂₅Ga₀.₇₅N from interface 2, the N face, (000-1), of Al₀.₂₅Ga₀.₇₅N under Al₂O₃", "note": "At mid-gap HSE06 has the charge −1 when bare, and −1 with the passivant. The stack was built round an H atom at this site, so a larger passivant may have less room than one that was there as the insulator grew. In HSE06's charge −1 the passivant has left the defect's own atoms, and bonds to Al188 and Al223. In HSE06's charge −2 the passivant has left the defect's own atoms, and bonds to Al188 and Al223. With the passivant: In HSE06's charge −1 and −2 every held start rebonded, so that the defect left the site at which it was made, or spread into the glass. A level to a charge that stayed includes that rearrangement, which needn't be undone when the carrier returns.", "HSE06": 2.87, "HISS": 3.11, "r²SCAN": 3.27}, {"member": "a dangling bond on N, backed by two Ga and one Al, at H167, 1.3 Å into the Al₀.₂₅Ga₀.₇₅N from interface 2, the N face, (000-1), of Al₀.₂₅Ga₀.₇₅N under Al₂O₃", "note": "At mid-gap HSE06 has the charge −1 when bare, and −1 with the passivant. The stack was built round an H atom at this site, so a larger passivant may have less room than one that was there as the insulator grew. In HSE06's charge −1 the passivant has left the defect's own atoms, and bonds to Al22, Al222 and Al280. In HSE06's charge −2 the passivant has left the defect's own atoms, and bonds to Al22, Al222 and Al280. With the passivant: In HSE06's charge −1 and −2 every held start rebonded, so that the defect left the site at which it was made, or spread into the glass. A level to a charge that stayed includes that rearrangement, which needn't be undone when the carrier returns.", "HSE06": 2.56, "HISS": 2.76, "r²SCAN": 2.91}], "agreement": {"margin": 0.05, "all methods": {"on_each_member's_sign": {"agree": 4, "disagree": 0}, "on_each_pair's_order": {"agree": 6, "disagree": 0}}, "HISS against HSE06": {"on_each_member's_sign": {"agree": 4, "disagree": 0}, "on_each_pair's_order": {"agree": 6, "disagree": 0}, "mean_difference": 0.2, "mean_absolute_difference_as_percent_of_the_mean_size": 6.6, "mean_absolute_difference_in_changes_between_members_as_percent_of_their_mean_size": 3.5}, "r²SCAN against HSE06": {"on_each_member's_sign": {"agree": 4, "disagree": 0}, "on_each_pair's_order": {"agree": 6, "disagree": 0}, "mean_difference": 0.392, "mean_absolute_difference_as_percent_of_the_mean_size": 13.0, "mean_absolute_difference_in_changes_between_members_as_percent_of_their_mean_size": 7.6}}}, {"quantity": "the energy that passivation takes up, in eV, with atoms exchanged with their elements and the Fermi level at mid-gap in Al₀.₂₅Ga₀.₇₅N", "methods_and_checks": ["Plane-wave PAW DFT, with waves that fade out about a cutoff of 510 eV and end at 561, the one k-point (¼, ¼, ¼) and 0.01 eV of Gaussian smearing. The meta-GGA r²SCAN and the screened hybrid HSE06 each relaxed all the atoms, at a fixed lattice. The learned potential PET-MAD proposed the forms. Each defect is in its lowest held charge, and a group such as OH is whole unless a note says otherwise. A layer's band edges are calculated apart, in the same functional on a k-mesh, and lined up by the potential at its inner atoms. They are the bulk material's, and lack a thin layer's confinement, though a monolayer's are those of the lone sheet. A crystal's have r²SCAN's shift from spin–orbit coupling, which nothing else has, and a glass's lie in the tails of its bands. Against 10 measured activation energies of H₂'s reaction with dangling bonds and of the H's loss, with zero-point terms, HSE06 was 0.35 eV off on average (16% of their size). That missed our marks, but beat predicting no change between like cases. The others' mean misses were: HISS 0.36 eV (17%), r²SCAN 0.39 eV (18%). At the Si and Ge of a channel, its barriers counted from H₂ in the gas were on average 0.33 eV too low (21%), and its energies to free an H atom 0.48 eV too high (18%). Some of the measured barriers count from H₂ dissolved in the oxide, which could move that first error by 0.1 eV (6%) either way. Those are all in Si, SiGe, SiC or SiO₂, and no other material's, passivant's or step's energy was checked. r²SCAN's anharmonic X–H stretches were on average 2.6% from 12 measured ones, some of them on free surfaces. That failed our check, as it did no better between like cases than predicting no change. Against 10 measured levels of dangling bonds at Si and SiC under SiO₂, HSE06 was 0.58 eV off on average (28% of the gap). That failed our check, as it did no better between like cases than predicting no change. On Si its +1/0 levels were on average 0.31 eV too low (28%), and its 0/−1 levels 0.13 eV too high (12%). On SiC those of a C adatom over a second-layer C, which may not be the measured centre, were 2.01 eV too high (62%). On the hollow site, which was tried afterwards, its +1/0 level was 0.43 eV too low (13%), and its 0/−1 level 0.92 eV too high (28%). Against 46 measured levels of main-group defects in bulk crystals, placed in the middle of such stacks' channels, HSE06 gave a value for 43, and was 0.13 eV off on average (7% of the gap). That missed our marks, but beat predicting no change between like cases. Against 24 measured levels of transition metals placed likewise, HSE06 was 0.18 eV off on average (13% of the gap). That passed our check. Against 9 measured levels in insulators, which are less surely assigned, HSE06 gave a value for 7, and was 0.54 eV off on average (8% of the insulator's calculated gap), mostly too low. That missed our marks, but beat predicting no change between like cases. Against 36 measured valence offsets at insulators, HSE06 was 0.73 eV off on average (36% of their size), mostly too low. That missed our marks, but beat predicting no change between like cases. HSE06's isotropic hyperfine couplings were a median of 22% from 9 measured ones. That missed our marks, but beat predicting no change between like cases. For Al₂O₃ on Al₀.₂₅Ga₀.₇₅N(0001), the HSE06 barrier for holes from Al₀.₂₅Ga₀.₇₅N into amorphous Al₂O₃, at its (0001) face, is 0.77 eV (77%) under the median of 2 laboratories' measurements. For Al₂O₃ on Al₀.₂₅Ga₀.₇₅N(0001), the HSE06 barrier for electrons from Al₀.₂₅Ga₀.₇₅N into amorphous Al₂O₃, at its (0001) face, is 0.64 eV (30%) under one laboratory's measurement. On Al₂O₃ on Al₀.₂₅Ga₀.₇₅N(0001): The disorder of so small a cell leaves a built-in field of about 0.6 V/nm in the film, in HSE06, which shifts its levels with depth. The Al₂O₃ has partly ordered, following the crystal, with its O in five planes, so it is no true glass, though its band edges are taken as the glass's."], "members": [{"member": "a dangling bond on Ga, backed by three N, at H159, 0.8 Å into the Al₀.₂₅Ga₀.₇₅N from interface 1, the Ga face, (0001), of Al₀.₂₅Ga₀.₇₅N under Al₂O₃", "note": "At mid-gap HSE06 has the charge +1 when bare, and 0 with the passivant. The stack was built round an H atom at this site, so a larger passivant may have less room than one that was there as the insulator grew. In HSE06 the passivant isn't only a cap, as it also bonds to other atoms: in charge 0, Al199. Such a charge's energies aren't those of one bond.", "HSE06": -3.54, "HISS": -3.85, "r²SCAN": -3.94}, {"member": "a dangling bond on N, backed by three Al, at H168, 1.3 Å into the Al₀.₂₅Ga₀.₇₅N from interface 2, the N face, (000-1), of Al₀.₂₅Ga₀.₇₅N under Al₂O₃", "note": "At mid-gap HSE06 has the charge −1 when bare, and −1 with the passivant. The stack was built round an H atom at this site, so a larger passivant may have less room than one that was there as the insulator grew. In HSE06's charge −1 the passivant has left the defect's own atoms, and bonds to Al24, Al179 and Al259. In HSE06's charge −2 the passivant has left the defect's own atoms, and bonds to Al24, Al179 and Al259. With the passivant: In HSE06's charge −1 and −2 every held start rebonded, so that the defect left the site at which it was made, or spread into the glass. A level to a charge that stayed includes that rearrangement, which needn't be undone when the carrier returns.", "HSE06": -1.57, "HISS": -1.89, "r²SCAN": -1.84}, {"member": "a dangling bond on N, backed by three Ga, at H166, 1.2 Å into the Al₀.₂₅Ga₀.₇₅N from interface 2, the N face, (000-1), of Al₀.₂₅Ga₀.₇₅N under Al₂O₃", "note": "At mid-gap HSE06 has the charge −1 when bare, and −1 with the passivant. The stack was built round an H atom at this site, so a larger passivant may have less room than one that was there as the insulator grew. In HSE06's charge −1 the passivant has left the defect's own atoms, and bonds to Al188 and Al223. In HSE06's charge −2 the passivant has left the defect's own atoms, and bonds to Al188 and Al223. With the passivant: In HSE06's charge −1 and −2 every held start rebonded, so that the defect left the site at which it was made, or spread into the glass. A level to a charge that stayed includes that rearrangement, which needn't be undone when the carrier returns.", "HSE06": -2.09, "HISS": -2.46, "r²SCAN": -2.41}, {"member": "a dangling bond on N, backed by two Ga and one Al, at H167, 1.3 Å into the Al₀.₂₅Ga₀.₇₅N from interface 2, the N face, (000-1), of Al₀.₂₅Ga₀.₇₅N under Al₂O₃", "note": "At mid-gap HSE06 has the charge −1 when bare, and −1 with the passivant. The stack was built round an H atom at this site, so a larger passivant may have less room than one that was there as the insulator grew. In HSE06's charge −1 the passivant has left the defect's own atoms, and bonds to Al22, Al222 and Al280. In HSE06's charge −2 the passivant has left the defect's own atoms, and bonds to Al22, Al222 and Al280. With the passivant: In HSE06's charge −1 and −2 every held start rebonded, so that the defect left the site at which it was made, or spread into the glass. A level to a charge that stayed includes that rearrangement, which needn't be undone when the carrier returns.", "HSE06": -1.79, "HISS": -2.11, "r²SCAN": -2.06}], "agreement": {"margin": 0.05, "all methods": {"on_each_member's_sign": {"agree": 4, "disagree": 0}, "on_each_pair's_order": {"agree": 6, "disagree": 0}}, "HISS against HSE06": {"on_each_member's_sign": {"agree": 4, "disagree": 0}, "on_each_pair's_order": {"agree": 6, "disagree": 0}, "mean_difference": -0.33, "mean_absolute_difference_as_percent_of_the_mean_size": 14.7, "mean_absolute_difference_in_changes_between_members_as_percent_of_their_mean_size": 2.9}, "r²SCAN against HSE06": {"on_each_member's_sign": {"agree": 4, "disagree": 0}, "on_each_pair's_order": {"agree": 6, "disagree": 0}, "mean_difference": -0.315, "mean_absolute_difference_as_percent_of_the_mean_size": 14.0, "mean_absolute_difference_in_changes_between_members_as_percent_of_their_mean_size": 7.1}}}, {"quantity": "the level 0/−1 with the passivant, in eV over the valence edge of Al₀.₂₅Ga₀.₇₅N", "methods_and_checks": ["Plane-wave PAW DFT, with waves that fade out about a cutoff of 510 eV and end at 561, the one k-point (¼, ¼, ¼) and 0.01 eV of Gaussian smearing. The meta-GGA r²SCAN and the screened hybrid HSE06 each relaxed all the atoms, at a fixed lattice. The learned potential PET-MAD proposed the forms. Each defect is in its lowest held charge, and a group such as OH is whole unless a note says otherwise. A layer's band edges are calculated apart, in the same functional on a k-mesh, and lined up by the potential at its inner atoms. They are the bulk material's, and lack a thin layer's confinement, though a monolayer's are those of the lone sheet. A crystal's have r²SCAN's shift from spin–orbit coupling, which nothing else has, and a glass's lie in the tails of its bands. Against 10 measured activation energies of H₂'s reaction with dangling bonds and of the H's loss, with zero-point terms, HSE06 was 0.35 eV off on average (16% of their size). That missed our marks, but beat predicting no change between like cases. The others' mean misses were: HISS 0.36 eV (17%), r²SCAN 0.39 eV (18%). At the Si and Ge of a channel, its barriers counted from H₂ in the gas were on average 0.33 eV too low (21%), and its energies to free an H atom 0.48 eV too high (18%). Some of the measured barriers count from H₂ dissolved in the oxide, which could move that first error by 0.1 eV (6%) either way. Those are all in Si, SiGe, SiC or SiO₂, and no other material's, passivant's or step's energy was checked. r²SCAN's anharmonic X–H stretches were on average 2.6% from 12 measured ones, some of them on free surfaces. That failed our check, as it did no better between like cases than predicting no change. Against 10 measured levels of dangling bonds at Si and SiC under SiO₂, HSE06 was 0.58 eV off on average (28% of the gap). That failed our check, as it did no better between like cases than predicting no change. On Si its +1/0 levels were on average 0.31 eV too low (28%), and its 0/−1 levels 0.13 eV too high (12%). On SiC those of a C adatom over a second-layer C, which may not be the measured centre, were 2.01 eV too high (62%). On the hollow site, which was tried afterwards, its +1/0 level was 0.43 eV too low (13%), and its 0/−1 level 0.92 eV too high (28%). Against 46 measured levels of main-group defects in bulk crystals, placed in the middle of such stacks' channels, HSE06 gave a value for 43, and was 0.13 eV off on average (7% of the gap). That missed our marks, but beat predicting no change between like cases. Against 24 measured levels of transition metals placed likewise, HSE06 was 0.18 eV off on average (13% of the gap). That passed our check. Against 9 measured levels in insulators, which are less surely assigned, HSE06 gave a value for 7, and was 0.54 eV off on average (8% of the insulator's calculated gap), mostly too low. That missed our marks, but beat predicting no change between like cases. Against 36 measured valence offsets at insulators, HSE06 was 0.73 eV off on average (36% of their size), mostly too low. That missed our marks, but beat predicting no change between like cases. HSE06's isotropic hyperfine couplings were a median of 22% from 9 measured ones. That missed our marks, but beat predicting no change between like cases. For Al₂O₃ on Al₀.₂₅Ga₀.₇₅N(0001), the HSE06 barrier for holes from Al₀.₂₅Ga₀.₇₅N into amorphous Al₂O₃, at its (0001) face, is 0.77 eV (77%) under the median of 2 laboratories' measurements. For Al₂O₃ on Al₀.₂₅Ga₀.₇₅N(0001), the HSE06 barrier for electrons from Al₀.₂₅Ga₀.₇₅N into amorphous Al₂O₃, at its (0001) face, is 0.64 eV (30%) under one laboratory's measurement. On Al₂O₃ on Al₀.₂₅Ga₀.₇₅N(0001): The disorder of so small a cell leaves a built-in field of about 0.6 V/nm in the film, in HSE06, which shifts its levels with depth. The Al₂O₃ has partly ordered, following the crystal, with its O in five planes, so it is no true glass, though its band edges are taken as the glass's."], "members": [{"member": "a dangling bond on N, backed by three Al, at H168, 1.3 Å into the Al₀.₂₅Ga₀.₇₅N from interface 2, the N face, (000-1), of Al₀.₂₅Ga₀.₇₅N under Al₂O₃", "note": "The stack was built round an H atom at this site, so a larger passivant may have less room than one that was there as the insulator grew. In HSE06's charge −1 the passivant has left the defect's own atoms, and bonds to Al24, Al179 and Al259. In HSE06's charge −2 the passivant has left the defect's own atoms, and bonds to Al24, Al179 and Al259. With the passivant: In HSE06's charge −1 and −2 every held start rebonded, so that the defect left the site at which it was made, or spread into the glass. A level to a charge that stayed includes that rearrangement, which needn't be undone when the carrier returns.", "HSE06": 1.45, "HISS": 1.67, "TASK": 0.66, "r²SCAN": 0.71}, {"member": "a dangling bond on N, backed by three Ga, at H166, 1.2 Å into the Al₀.₂₅Ga₀.₇₅N from interface 2, the N face, (000-1), of Al₀.₂₅Ga₀.₇₅N under Al₂O₃", "note": "The stack was built round an H atom at this site, so a larger passivant may have less room than one that was there as the insulator grew. In HSE06's charge −1 the passivant has left the defect's own atoms, and bonds to Al188 and Al223. In HSE06's charge −2 the passivant has left the defect's own atoms, and bonds to Al188 and Al223. With the passivant: In HSE06's charge −1 and −2 every held start rebonded, so that the defect left the site at which it was made, or spread into the glass. A level to a charge that stayed includes that rearrangement, which needn't be undone when the carrier returns.", "HSE06": 1.26, "HISS": 1.43, "TASK": 0.5, "r²SCAN": 0.49}, {"member": "a dangling bond on N, backed by two Ga and one Al, at H167, 1.3 Å into the Al₀.₂₅Ga₀.₇₅N from interface 2, the N face, (000-1), of Al₀.₂₅Ga₀.₇₅N under Al₂O₃", "note": "The stack was built round an H atom at this site, so a larger passivant may have less room than one that was there as the insulator grew. In HSE06's charge −1 the passivant has left the defect's own atoms, and bonds to Al22, Al222 and Al280. In HSE06's charge −2 the passivant has left the defect's own atoms, and bonds to Al22, Al222 and Al280. With the passivant: In HSE06's charge −1 and −2 every held start rebonded, so that the defect left the site at which it was made, or spread into the glass. A level to a charge that stayed includes that rearrangement, which needn't be undone when the carrier returns.", "HSE06": 1.36, "HISS": 1.57, "TASK": 0.58, "r²SCAN": 0.61}], "agreement": {"margin": 0.05, "HISS against HSE06": {"on_each_member's_sign": {"agree": 3, "disagree": 0}, "on_each_pair's_order": {"agree": 3, "disagree": 0}, "mean_difference": 0.2, "mean_absolute_difference_as_percent_of_the_mean_size": 14.7, "mean_absolute_difference_in_changes_between_members_as_percent_of_their_mean_size": 26.3}, "TASK against HSE06": {"on_each_member's_sign": {"agree": 3, "disagree": 0}, "on_each_pair's_order": {"agree": 3, "disagree": 0}, "mean_difference": -0.777, "mean_absolute_difference_as_percent_of_the_mean_size": 57.2, "mean_absolute_difference_in_changes_between_members_as_percent_of_their_mean_size": 15.8}, "r²SCAN against HSE06": {"on_each_member's_sign": {"agree": 3, "disagree": 0}, "on_each_pair's_order": {"agree": 3, "disagree": 0}, "mean_difference": -0.753, "mean_absolute_difference_as_percent_of_the_mean_size": 55.5, "mean_absolute_difference_in_changes_between_members_as_percent_of_their_mean_size": 15.8}}}, {"quantity": "the level −1/−2 with the passivant, in eV over the valence edge of Al₀.₂₅Ga₀.₇₅N", "methods_and_checks": ["Plane-wave PAW DFT, with waves that fade out about a cutoff of 510 eV and end at 561, the one k-point (¼, ¼, ¼) and 0.01 eV of Gaussian smearing. The meta-GGA r²SCAN and the screened hybrid HSE06 each relaxed all the atoms, at a fixed lattice. The learned potential PET-MAD proposed the forms. Each defect is in its lowest held charge, and a group such as OH is whole unless a note says otherwise. A layer's band edges are calculated apart, in the same functional on a k-mesh, and lined up by the potential at its inner atoms. They are the bulk material's, and lack a thin layer's confinement, though a monolayer's are those of the lone sheet. A crystal's have r²SCAN's shift from spin–orbit coupling, which nothing else has, and a glass's lie in the tails of its bands. Against 10 measured activation energies of H₂'s reaction with dangling bonds and of the H's loss, with zero-point terms, HSE06 was 0.35 eV off on average (16% of their size). That missed our marks, but beat predicting no change between like cases. The others' mean misses were: HISS 0.36 eV (17%), r²SCAN 0.39 eV (18%). At the Si and Ge of a channel, its barriers counted from H₂ in the gas were on average 0.33 eV too low (21%), and its energies to free an H atom 0.48 eV too high (18%). Some of the measured barriers count from H₂ dissolved in the oxide, which could move that first error by 0.1 eV (6%) either way. Those are all in Si, SiGe, SiC or SiO₂, and no other material's, passivant's or step's energy was checked. r²SCAN's anharmonic X–H stretches were on average 2.6% from 12 measured ones, some of them on free surfaces. That failed our check, as it did no better between like cases than predicting no change. Against 10 measured levels of dangling bonds at Si and SiC under SiO₂, HSE06 was 0.58 eV off on average (28% of the gap). That failed our check, as it did no better between like cases than predicting no change. On Si its +1/0 levels were on average 0.31 eV too low (28%), and its 0/−1 levels 0.13 eV too high (12%). On SiC those of a C adatom over a second-layer C, which may not be the measured centre, were 2.01 eV too high (62%). On the hollow site, which was tried afterwards, its +1/0 level was 0.43 eV too low (13%), and its 0/−1 level 0.92 eV too high (28%). Against 46 measured levels of main-group defects in bulk crystals, placed in the middle of such stacks' channels, HSE06 gave a value for 43, and was 0.13 eV off on average (7% of the gap). That missed our marks, but beat predicting no change between like cases. Against 24 measured levels of transition metals placed likewise, HSE06 was 0.18 eV off on average (13% of the gap). That passed our check. Against 9 measured levels in insulators, which are less surely assigned, HSE06 gave a value for 7, and was 0.54 eV off on average (8% of the insulator's calculated gap), mostly too low. That missed our marks, but beat predicting no change between like cases. Against 36 measured valence offsets at insulators, HSE06 was 0.73 eV off on average (36% of their size), mostly too low. That missed our marks, but beat predicting no change between like cases. HSE06's isotropic hyperfine couplings were a median of 22% from 9 measured ones. That missed our marks, but beat predicting no change between like cases. For Al₂O₃ on Al₀.₂₅Ga₀.₇₅N(0001), the HSE06 barrier for holes from Al₀.₂₅Ga₀.₇₅N into amorphous Al₂O₃, at its (0001) face, is 0.77 eV (77%) under the median of 2 laboratories' measurements. For Al₂O₃ on Al₀.₂₅Ga₀.₇₅N(0001), the HSE06 barrier for electrons from Al₀.₂₅Ga₀.₇₅N into amorphous Al₂O₃, at its (0001) face, is 0.64 eV (30%) under one laboratory's measurement. On Al₂O₃ on Al₀.₂₅Ga₀.₇₅N(0001): The disorder of so small a cell leaves a built-in field of about 0.6 V/nm in the film, in HSE06, which shifts its levels with depth. The Al₂O₃ has partly ordered, following the crystal, with its O in five planes, so it is no true glass, though its band edges are taken as the glass's."], "members": [{"member": "a dangling bond on N, backed by three Al, at H168, 1.3 Å into the Al₀.₂₅Ga₀.₇₅N from interface 2, the N face, (000-1), of Al₀.₂₅Ga₀.₇₅N under Al₂O₃", "note": "The stack was built round an H atom at this site, so a larger passivant may have less room than one that was there as the insulator grew. In HSE06's charge −1 the passivant has left the defect's own atoms, and bonds to Al24, Al179 and Al259. In HSE06's charge −2 the passivant has left the defect's own atoms, and bonds to Al24, Al179 and Al259. With the passivant: In HSE06's charge −1 and −2 every held start rebonded, so that the defect left the site at which it was made, or spread into the glass. A level to a charge that stayed includes that rearrangement, which needn't be undone when the carrier returns.", "HSE06": 1.97, "HISS": 2.44, "TASK": 1.42, "r²SCAN": 1.48}, {"member": "a dangling bond on N, backed by three Ga, at H166, 1.2 Å into the Al₀.₂₅Ga₀.₇₅N from interface 2, the N face, (000-1), of Al₀.₂₅Ga₀.₇₅N under Al₂O₃", "note": "The stack was built round an H atom at this site, so a larger passivant may have less room than one that was there as the insulator grew. In HSE06's charge −1 the passivant has left the defect's own atoms, and bonds to Al188 and Al223. In HSE06's charge −2 the passivant has left the defect's own atoms, and bonds to Al188 and Al223. With the passivant: In HSE06's charge −1 and −2 every held start rebonded, so that the defect left the site at which it was made, or spread into the glass. A level to a charge that stayed includes that rearrangement, which needn't be undone when the carrier returns.", "HSE06": 1.94, "HISS": 2.43, "TASK": 1.39, "r²SCAN": 1.41}, {"member": "a dangling bond on N, backed by two Ga and one Al, at H167, 1.3 Å into the Al₀.₂₅Ga₀.₇₅N from interface 2, the N face, (000-1), of Al₀.₂₅Ga₀.₇₅N under Al₂O₃", "note": "The stack was built round an H atom at this site, so a larger passivant may have less room than one that was there as the insulator grew. In HSE06's charge −1 the passivant has left the defect's own atoms, and bonds to Al22, Al222 and Al280. In HSE06's charge −2 the passivant has left the defect's own atoms, and bonds to Al22, Al222 and Al280. With the passivant: In HSE06's charge −1 and −2 every held start rebonded, so that the defect left the site at which it was made, or spread into the glass. A level to a charge that stayed includes that rearrangement, which needn't be undone when the carrier returns.", "HSE06": 2.04, "HISS": 2.49, "TASK": 1.53, "r²SCAN": 1.55}], "agreement": {"margin": 0.05, "HISS against HSE06": {"on_each_member's_sign": {"agree": 3, "disagree": 0}, "on_each_pair's_order": {"agree": 1, "disagree": 0, "too_close_to_tell": 2}, "mean_difference": 0.47, "mean_absolute_difference_as_percent_of_the_mean_size": 23.7, "mean_absolute_difference_in_changes_between_members_as_percent_of_their_mean_size": 40.0}, "TASK against HSE06": {"on_each_member's_sign": {"agree": 3, "disagree": 0}, "on_each_pair's_order": {"agree": 2, "disagree": 0, "too_close_to_tell": 1}, "mean_difference": -0.537, "mean_absolute_difference_as_percent_of_the_mean_size": 27.1, "mean_absolute_difference_in_changes_between_members_as_percent_of_their_mean_size": 40.0}, "r²SCAN against HSE06": {"on_each_member's_sign": {"agree": 3, "disagree": 0}, "on_each_pair's_order": {"agree": 2, "disagree": 0, "too_close_to_tell": 1}, "mean_difference": -0.503, "mean_absolute_difference_as_percent_of_the_mean_size": 25.4, "mean_absolute_difference_in_changes_between_members_as_percent_of_their_mean_size": 40.0}}}]}